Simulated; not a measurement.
{"formula": "FeBr2Cl", "space_group": "Imm2", "property": "a calculation that gave no result", "of": {"calculation": "magnetocrystalline anisotropy", "settings": {"functional": "r2SCAN", "self-consistent": false}}, "method": {"name": "magnetocrystalline anisotropy, for the crystal as relaxed in r²SCAN+U+rVV10 (U = 2.5 eV on Fe)", "program": "dft"}, "notes": ["The remaining notes are on the crystal's structure and ground state.", "In our tests on five chlorides and bromides, the gap in r²SCAN with a U was up to 1.5 eV too narrow.", "r²SCAN+U+rVV10 can choose the wrong magnetic order, or give one to a crystal that really has none."], "structure": {"cell": {"a": 3.534, "b": 10.998, "c": 5.562}, "sites": [["Fe", "2a", 0, 0, 0], ["Br", "4d", 0, 0.3445, 0.3983], ["Cl", "2a", 0, 0, 0.3896]], "relaxed_in": "r²SCAN+U+rVV10 (U = 2.5 eV on Fe)", "starting_structure": "a calculated one from the Alexandria database"}, "ground_state": {"method": "r²SCAN+U+rVV10", "program": "dft", "energy_above_hull_meV_per_atom": 60, "magnetic_order": "antiferromagnetic"}, "notes_on_the_results": {"notes": ["The anisotropy is not settled, since the spins' response to spin–orbit coupling comes out unstable. An unstable response may be the method's fault, or the calculated collinear order may be no minimum."]}, "run_times": {"this_calculation": ["r²SCAN single point with force-theorem magnetic anisotropy, stopped by an error, 3 runs (16 atoms, 24 k-points, spin-polarised): 2.4 to 3.0 min each on 16 vCPUs (Intel Xeon), summing to 8.3 min."]}}